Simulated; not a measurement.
{"formula": "YPSe4", "space_group": "P-1", "property": "band gap under pressure", "method": {"name": "r²SCAN+rVV10, from cells of slightly less and more volume with the shape and atoms relaxed, at 0 K", "program": "dft", "known_error": "In our tests of r²SCAN on nine mostly stiff crystals without moments, the gap's dE/d ln V was on average 1.0 eV from the measured one and its dE/dP 7 meV per GPa, though a soft crystal's error per GPa can be many times that."}, "notes": ["Its molecules, chains or layers are only weakly bound to one another, so the modulus, and any slope per GPa, is rough.", "The remaining notes are on the crystal's structure and ground state.", "The gap in r²SCAN+rVV10 is typically 20 to 30% too narrow, by our tests."], "structure": {"cell": {"a": 6.676, "b": 6.862, "c": 7.138, "alpha": 85.67, "beta": 87.79, "gamma": 83.23}, "sites": [["Y", "2i", 0.2076, 0.2061, 0.0648], ["P", "2i", 0.3048, 0.7625, 0.7968], ["Se", "2i", 0.0861, 0.0282, 0.7352], ["Se", "2i", 0.1123, 0.5257, 0.7595], ["Se", "2i", 0.3857, 0.7688, 0.0966], ["Se", "2i", 0.4287, 0.258, 0.386]], "relaxed_in": "r²SCAN+rVV10", "starting_structure": "a calculated one from the Open Quantum Materials Database"}, "values": {"gap_slope_with_pressure_meV_per_GPa": -136, "gap_slope_with_log_volume_eV": 2.53, "least_direct_gap_slope_with_log_volume_eV": 2.58, "hydrostatic_bulk_modulus_GPa": 18.6}, "ground_state": {"method": "r²SCAN+rVV10", "program": "dft", "energy_above_hull_meV_per_atom": 0, "band_gap_eV": 1.46, "magnetic_order": "none"}, "notes_on_the_results": {"notes": ["With 2% less and more volume (steps of 0.02 in ln V), and the shape and atoms relaxed, the pressure changes by +0.41 and −0.34 GPa, which is a bulk modulus of 18.6 GPa. Each 1% of volume changes a by 0.12%, b by 0.18% and c by 0.67%, and the angles too.", "The r²SCAN+rVV10 gap changes by −52 meV when squeezed and by +49 meV when stretched, so dE/d ln V is 2.53 eV and dE/dP is −135.9 meV per GPa.", "The least direct gap changes by −52 meV when squeezed and by +51 meV when stretched, so its dE/d ln V is 2.58 eV and its dE/dP is −138.4 meV per GPa."]}, "run_times": {"this_property": ["r²SCAN+rVV10 relaxation in a fixed cell, 11 runs (12 atoms, 140 k-points): from 22 s (3 steps) to 57 s (6 steps) on 16 vCPUs (AMD EPYC), summing to 6.2 min.", "r²SCAN+rVV10 single point with band energies, 3 runs (12 atoms, 36 k-points, bands at 71 k-points): 9 to 12 s each on 16 vCPUs (AMD EPYC), summing to 32 s.", "Together these used 1.8 vCPU-hours."]}}